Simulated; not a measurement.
{"formula": "EuCuTeO6", "space_group": "P-31c", "property": "lattice thermal conductivity", "of": {"temperature_K": 300}, "method": {"name": "the phonons' Boltzmann equation with three-phonon, four-phonon and isotope scattering but none by spins, and wave-like tunnelling between branches, on forces from r²SCAN", "program": "The DFT code, phono3py 4.13 and FourPhonon 1.3, with our own scripts for the force constants", "known_error": "In our test of r²SCAN near 300 K on 44 crystals that are bonded in three dimensions, it lay typically 13% above single crystals' measured values and 50% above polycrystals', and one in ten was off by a factor of 2. None of those was a metal or a magnet, or held hydrogen."}, "notes": ["The crystal is taken as perfectly ordered, and any mixing of its elements on one kind of site, as in a solid solution, would usually lower the conductivity, and greatly if their masses differ widely.", "The conductivity is a mean over directions, for the perfect lattice as it is at 0 K, whether or not that survives to this temperature.", "The force constants were fitted to the forces in 40 randomly displaced supercells, with Born charges found by perturbation theory with PBEsol+U, on the crystal as relaxed in that, with a U of 7 eV on Cu and 8.8 eV on Eu.", "The strongest bonds set the cubic forces' share, which says little of a loosely held atom.", "The carriers' medians are weighted by the heat that each mode carries, and that of the free path needn't be the product of the other two. These medians follow whichever modes still carry the heat, so more scattering can raise them.", "Branches are counted from the lowest at each wavevector.", "The phonons' mesh has 405 wavevectors, and a listed mode's share of the heat is that of all its equivalent wavevectors together. The modes nearest Γ also stand for the longer waves that the mesh misses, so their shares, and those of the lowest frequencies, depend on the mesh.", "Tunnelling between branches is in the conductivity, and is left out of the shares of the heat and of the medians.", "The heat capacity and the diffusivity too are the vibrations' alone.", "Wavevectors q are in the reciprocal axes of the conventional cell.", "The values leave out spin–orbit coupling.", "The remaining notes are on the crystal's structure and ground state.", "r²SCAN puts Eu's filled 4f levels too high, which narrows the gap of a compound of divalent Eu or closes it, and its volume can be 5% too small. It also binds trivalent Eu too weakly, by about 0.6 eV for each Eu atom beyond its usual error, in our test against measurement.", "Beside the open 4f shell of trivalent Ce, Eu or Yb, the gap in r²SCAN usually opens at the 4f levels, and was 4 to 8 times too narrow in our tests on five oxides.", "r²SCAN can choose the wrong magnetic order, or give one to a crystal that really has none."], "caution": "The crystal's structure or ground state is in some doubt; see the notes after the results.", "structure": {"cell": {"a": 5.1, "c": 10.071}, "sites": [["Eu", "2b", 0, 0, 0], ["Cu", "2c", "1/3", "2/3", 0.25], ["Te", "2d", "2/3", "1/3", 0.25], ["O", "12i", 0.0079, 0.3708, 0.6423]], "relaxed_in": "r²SCAN", "starting_structure": "a guess, made by putting other elements into another crystal's structure, and relaxing or resizing it with learned potentials"}, "values": {"conductivity_W_per_m_K": 9.3, "conductivity_by_axis_W_per_m_K": {"a": 9.7, "b": 9.7, "c": 8.3}, "isotopically_pure_conductivity_W_per_m_K": 9.3, "conductivity_in_100_nm_grains_W_per_m_K": 6.0, "conductivity_by_axis_within_one_100_nm_grain_W_per_m_K": {"a": 6.5, "b": 6.5, "c": 5.2}, "frequency_below_which_heat_is_carried_in_100_nm_grains_cm-1": {"50%": 83, "90%": 261}, "percent_of_heat_by_the_lowest_three_branches_in_100_nm_grains": 50, "lattice_thermal_diffusivity_mm2_per_s": 3.7, "isochoric_heat_capacity_MJ_per_m3_K": 2.49, "heat_carriers": {"median_free_path_nm": 39, "median_speed_km_per_s": 2.7, "median_lifetime_ps": 14, "percent_of_heat_capacity_that_carries_half_the_heat": 1.6}, "frequency_below_which_heat_is_carried_cm-1": {"50%": 68, "90%": 185}, "percent_of_heat_by_frequency_cm-1": {"0 to 50": 24, "50 to 100": 52, "100 to 150": 9, "150 to 200": 5, "200 to 250": 2, "250 to 300": 3, "over 300": 4}, "percent_of_heat_by_branch": {"1": 16, "2": 20, "3": 26, "4": 8, "5": 7, "6": 3, "7 to 54": 19}, "modes_that_carry_the_most_heat": [{"branch": 3, "at": "q = (1/9, 0, 0)", "equivalent_wavevectors": 6, "frequency_cm-1": 52, "speed_km_per_s": 6.0, "lifetime_ps": 39, "percent_of_heat": 8.1}, {"branch": 3, "at": "q = (1/9, 0, 1/5)", "equivalent_wavevectors": 12, "frequency_cm-1": 62, "speed_km_per_s": 5.6, "lifetime_ps": 20, "percent_of_heat": 5.7}, {"branch": 2, "at": "q = (1/9, 0, 1/5)", "equivalent_wavevectors": 12, "frequency_cm-1": 32, "speed_km_per_s": 3.0, "lifetime_ps": 58, "percent_of_heat": 4.8}, {"branch": 3, "at": "q = (0, 0, 1/5)", "equivalent_wavevectors": 2, "frequency_cm-1": 35, "speed_km_per_s": 5.2, "lifetime_ps": 110, "percent_of_heat": 4.8}, {"branch": 1, "at": "q = (1/9, 0, 1/5)", "equivalent_wavevectors": 12, "frequency_cm-1": 32, "speed_km_per_s": 3.3, "lifetime_ps": 32, "percent_of_heat": 3.1}, {"branch": 2, "at": "q = (1/9, 0, 0)", "equivalent_wavevectors": 6, "frequency_cm-1": 30, "speed_km_per_s": 3.5, "lifetime_ps": 29, "percent_of_heat": 2.1}, {"branch": 1, "at": "q = (1/9, 0, 0)", "equivalent_wavevectors": 6, "frequency_cm-1": 22, "speed_km_per_s": 2.5, "lifetime_ps": 54, "percent_of_heat": 1.9}, {"branch": 5, "at": "q = (1/9, 0, 2/5)", "equivalent_wavevectors": 12, "frequency_cm-1": 82, "speed_km_per_s": 4.7, "lifetime_ps": 11, "percent_of_heat": 1.8}], "heat_capacity_weighted_anharmonic_linewidth_percent_of_frequency": 0.96, "cubic_forces_at_classical_thermal_displacements_percent_of_harmonic": 15, "four_phonon_percent_of_heat_carrying_phonons_scattering": 3, "tunnelling_percent_of_conductivity": 3}, "ground_state": {"method": "r²SCAN", "program": "dft", "energy_above_hull_meV_per_atom": 0, "magnetic_order": "antiferromagnetic"}, "notes_on_the_results": {"notes": ["The forces are those of the antiferromagnetic state that was calculated, at 0 K. Its spins then have less symmetry than the crystal, so the fit averages the force constants over their domains, and misses the harmonic forces by 1.8%. Heat that the spins carry is left out, and so is their scattering of phonons. That scattering would lower the lattice's part, above all where the spins are disordered. In our test at 300 K, MnF₂, MnO and MnTe, and NiO and Fe₂O₃ with a U, came out at 0.7 to 1.4 times their measured conductivities, but Cr₂O₃ at 3.4 times.", "The conductivity would be 3% higher without four-phonon scattering, and 1% higher in the relaxation-time approximation.", "Our own correction for the longest sound waves, which phono3py's mesh samples poorly, gives 12% of the conductivity.", "The grains' walls are taken to scatter every phonon. The conductivity in grains includes 0.27 W/(m K) of tunnelling, which was calculated again with the walls' scattering added to the modes' widths. The values by axis within one grain include tunnelling.", "Tunnelling isn't calculated again for the mean values without four-phonon scattering and with one isotope of each element, but is held at 0.28 W/(m K).", "By the fitted force constants, the lowest optical mode at Γ is 85 cm⁻¹, moving the atoms mostly perpendicular to c, with 44% of its kinetic energy on Te, 33% on O and 23% on Cu; and the lowest mode of the waves that double the cell, at M, is 47 cm⁻¹, moving the atoms mostly perpendicular to c, with 59% of its kinetic energy on Eu, 20% on Te and 14% on O. A mode can be low because its atoms are heavy, so these shares needn't show which atom is held most loosely.", "A separate calculation of its harmonic spectrum, by frozen waves, found no imaginary mode at its own wavevectors.", "The remaining notes are on the crystal's structure and ground state.", "Its Eu has a moment of about 6 μB, which marks it as trivalent, or nearly so. The real trivalent ion has no moment in its ground state, since its orbital moment, which is left out here, cancels its spin. r²SCAN also puts its one empty majority-spin 4f level at or just above the Fermi level, which closes any real gap or makes it far too narrow.", "In its magnetic order, a distortion strains the crystal by up to 0.3% and shifts atoms by up to 0.02 Å, which is averaged out in the structure that is given.", "The ground state's band edges weren't searched for again with spin–orbit coupling, so its gap with that may be too wide."]}, "run_times": {"this_property": ["Drawing of randomly displaced supercells: 2 s on 4 vCPUs (AMD EPYC).", "r²SCAN single point, 42 runs (spin-polarised): from 3.3 min (108 atoms, 18 k-points) to 33 min (180 atoms, 12 k-points) on 16 vCPUs, summing to 8.7 h.", "r²SCAN single point, 2 runs (180 atoms, 32 k-points, spin-polarised): 14 to 22 min each on 32 vCPUs (Intel Xeon).", "PBEsol+U single point, 2 runs (36 atoms, 24 k-points, spin-polarised): 70 s to 2.0 min each on 4 vCPUs (Intel Xeon).", "PBEsol+U single point, 2 runs (36 atoms, spin-polarised): 53 s (90 k-points) and 62 s (96 k-points) on 16 vCPUs (Intel Xeon).", "PBEsol+U search for the lowest filling of the orbitals (36 atoms, 6 k-points, spin-polarised, light settings): 16 min on 4 vCPUs (Intel Xeon).", "PBEsol+U relaxation (36 atoms, 54 k-points, spin-polarised, 5 steps): 41 s on 16 vCPUs (Intel Xeon).", "PBEsol+U single point with band energies, 3 runs (36 atoms, 90 k-points, spin-polarised): from 49 s (bands at 50 k-points) to 2.2 min (bands at 121 k-points) on 16 vCPUs (Intel Xeon), summing to 4.0 min.", "PBEsol+U DFPT permittivity and Born charges with their ground state (36 atoms, 54 k-points, further k-points of its own for the field's response, spin-polarised): 13 min on 16 vCPUs (Intel Xeon).", "phono3py and FourPhonon, phonon Boltzmann transport with three-phonon scattering and randomly sampled four-phonon processes, after a fit of force constants to given forces (18 atoms, 405 three-phonon q-points): 4.2 min on 16 vCPUs (AMD EPYC).", "Together these used 166 vCPU-hours."]}}